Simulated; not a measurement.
{"subject": "A step of wet etching: the Si–Si bond of Si(OH)₃–SiH₃, attacked in water by NH₃, with 3 further water molecules", "context": "The cluster is a free molecule that stands for one site of silicon, with no lattice to hold it. The etchant is met in ammonia and the SC-1 clean. Clusters and etchants are crossed systematically, so this needn't be a workable etch, and one step's rate isn't a film's etch rate.", "cluster_smiles": "O[Si:1](O)(O)[SiH3:2]", "etchant_smiles": "[NH3:3]", "numbered_atoms": "1 is the centre, 2 leaves it, and 3 or an atom like it attacks. Protons on N, O, S and halogens are free to move, so the names are of the starting forms.", "total_charge": 0, "method": {"search": "A learned potential (OrbMol-v2), with a correction for the solvent that we fitted to DFT, searched at random for the complexes, intermediates and saddles, with protons passing directly or by way of the other molecules. It kept only paths on which the named etchant breaks the named bond, though a water may bind the centre too, and which leave the cluster's other bonds whole. So an attack by another of the molecules, on another bond or on a capping group may be faster. Most of that search ran on a quicker network that we taught to copy the potential, which then refined the lowest. All structures are closed shells, so no path by way of radicals, or of the solid's own electrons and holes, was searched.", "structures_and_vibrations": "B3LYP-D4 in PySCF, in a C-PCM continuum of water with SMD's radii (but at least 2 Å for metals), then converged the lowest candidates, followed each saddle downhill to both its ends by relaxations in short steps, and gave the vibrations, by differences of its forces. Its basis is def2-SVP on H to F, and def2-TZVP on heavier atoms without the main groups' f functions, with diffuse functions on N, chalcogens and halogens. Every structure, vibration and energy here is from DFT or beyond. ", "energies": "Final energies are single points by PySCF, in the def2-TZVPD basis with density fitting, in SMD's continuum of water at 25 °C, with SMD18's radii for Br and I and at least 2 Å for each metal. Elements past Kr have def2's scalar-relativistic core potentials, and there is no other relativity, no spin–orbit coupling and no counterpoise correction. The second continuum is C-PCM, with 1.2 times the van der Waals radii (1.32 Å for H, and at least 2.4 Å for metals) and no surface tensions. The values in a vacuum are on the same structures. There most ions with two or more negative charges don't bind their last electrons, which only the basis holds in. CCSD(T) is a composite estimate of its basis limit in a vacuum, with ωB97M-V's solvation energy added: Hartree–Fock in quadruple zeta, MP2's correlation extrapolated from triple and quadruple zeta (both by PySCF), and Psi4's DLPNO-CCSD(T) less its local MP2 in triple zeta, with its normal cut-offs, but for a tight one on pairs and looser ones on triples. The bases are jun-cc-pV(n+d)Z for H, B to F and Al to Cl, cc-pwCVnZ for the d block, and aug-cc-pwCVnZ less its highest diffuse shell for the heavier p block, with core potentials from Cu on. The d block's outer cores and the heavier p block's d shells are correlated, and other cores are frozen. On 14 small reactions of ours, the local approximation was 0.014 eV (0.6% of their mean size) from canonical CCSD(T) on average, and at most 0.04 eV (3%), and bound every complex a little too weakly.", "charges_and_bond_orders": "Charges, Wiberg's bond orders (both in intrinsic atomic orbitals) and frontier levels are ωB97M-V's in SMD. Atoms are numbered by their lines in that point's own structure, and angles are in degrees.", "free_energies": "A free energy adds to each method's energy the zero-point and thermal terms of a rigid rotor and harmonic oscillator, with Grimme's free-rotor entropy for soft modes, at 1 mol/L. Each state is the lowest arrangement that was found for it, with no symmetry number or entropy of conformers, so values are for one bond. Changes of conformer and of hydrogen bonds, the moves of protons away from an intermediate's centre or within the reactants' and products' complexes, and a metal's uptake of water are all taken to be fast.", "barriers_and_rates": "The barrier is the largest rise in free energy along the path, from the separate reactants, their complex, or any intermediate that is reached before that rise's top. B3LYP-D4, with estimated thermal terms, judges which minima off the path are so reached. But where such a minimum seemed deep enough to raise the barrier, and its way in lay within about 30 kJ/mol of that top, ωB97M-V at 25 °C settles it for all methods. Every method's barrier is along the path that is lowest by ωB97M-V, which needn't be its own lowest. Rates are Eyring's, with no tunnelling or recrossing. The continuum is that of pure water at 25 °C at every temperature, which is a rough stand-in for a hot or concentrated bath, and its own entropy is counted in the energy. Bringing molecules together costs a gas's entropy here, so a barrier from the separate reactants probably grows too fast with temperature, by roughly 15 kJ/mol in 100 K, and these rates give no reliable activation energy."}, "known_errors": "These calculations missed their check against measurements, in every method. On 31 measured rates of molecules in water, ωB97M-V's barriers are 13 kJ/mol (17%) off on average, which is over a hundredfold in rate. It orders 49 of 53 clearly different pairs of molecules' rates rightly, but its differences are about as far off as the measured ones are large. Against 19 etch rates of Si, Ge and their compounds, each taken as one site's barrier, it's 27 kJ/mol (30%) off, and orders only 16 of 21 clear pairs rightly, so it doesn't predict selectivities. Its 22 activation energies are 30 kJ/mol (51%) too low on average. No molecule tested an oxidation, fluoride's attack on Si, or any bond of Si or Ge but Si–O, and nothing tested HfO₂, ZrO₂, a low-k film or any III–V compound but AlN. For Si–Si and Si–H bonds, ωB97M-V's barriers are 4 kJ/mol (5%) off on average against five etch rates of silicon, in baths with no oxidant. In our own tests, three new searches in place of the one, with an earlier and less thorough way of following them up, moved 102 barriers by 4 kJ/mol (6%) on average, 13 of them by over 10, and by at most 26. Converging and vibrating the structures again in a triple-zeta basis on every atom moved 21 smaller cases' barriers by 1.2 kJ/mol (1.4%) on average, and by at most 4. The forces leave out the grid's response. Adding it, on a finer grid, moved 34 structures' free energies by 0.3 kJ/mol on average (0.4% of a typical barrier), and by at most 3.", "separate_reactants": {"about": "The zero of every level is the cluster alone at 1 mol/L, and the etchant together with its waters at 1 mol/L, each in the continuum.", "cluster": {"centre": "Si2", "centre's_charge": 1.56, "centre's_neighbours": [{"atoms": "Si2–Si5", "group": "SiH₃, which leaves", "length_ang": 2.341, "bond_order": 0.9, "charge": 0.3}, {"atoms": "Si2–O1", "group": "OH", "length_ang": 1.649, "bond_order": 0.74, "charge": -0.91, "hydrogen_bonds_accepted": 0, "angle_from_the_leaving_atom": 114}, {"atoms": "Si2–O3", "group": "OH", "length_ang": 1.648, "bond_order": 0.76, "charge": -0.91, "hydrogen_bonds_accepted": 0, "angle_from_the_leaving_atom": 105}, {"atoms": "Si2–O4", "group": "OH", "length_ang": 1.649, "bond_order": 0.74, "charge": -0.91, "hydrogen_bonds_accepted": 0, "angle_from_the_leaving_atom": 114}], "highest_filled_eV": -10.131, "lowest_empty_eV": 0.69}, "etchant_with_its_waters": {"molecules": "NH₃ + 3 H₂O", "highest_filled_eV": -10.594, "imaginary_modes_counted_as_real_per_cm": ["14i"]}}, "mechanism": "associative: the centre takes a new group, and the bond breaks afterwards", "lowest_path_found": [{"point": "the reactants' complex", "molecules": "Si₂H₆O₃ + NH₃ + 3 H₂O", "free_energy_at_25_C_kJ_per_mol": {"ωB97M-V": 11.7, "PBE0-D3(BJ)": 6.1, "r²SCAN-D4": 4.0, "LC-ωPBE-D3(BJ)": 13.3, "CCSD(T)": 13.3, "ωB97M-V in C-PCM": 7.6}, "energy_without_thermal_terms_by_ωB97M-V_kJ_per_mol": -49.4, "centre": "Si2", "centre's_charge": 1.51, "centre's_neighbours": [{"atoms": "Si2–Si5", "group": "SiH₃, which leaves", "length_ang": 2.341, "bond_order": 0.91, "charge": 0.31}, {"atoms": "Si2–O1", "group": "OH", "length_ang": 1.648, "bond_order": 0.76, "charge": -0.94, "hydrogen_bonds_accepted": 0, "angle_from_the_leaving_atom": 107}, {"atoms": "Si2–O3", "group": "OH", "length_ang": 1.65, "bond_order": 0.74, "charge": -0.93, "hydrogen_bonds_accepted": 1, "angle_from_the_leaving_atom": 113}, {"atoms": "Si2–O4", "group": "OH", "length_ang": 1.642, "bond_order": 0.78, "charge": -0.94, "hydrogen_bonds_accepted": 0, "angle_from_the_leaving_atom": 108}]}, {"point": "saddle 1", "what": "Between the two ends of its descents, Si2–N6 forms.", "unstable_mode_per_cm": "115i", "that_mode_mostly_changes": ["Si2–N6"], "free_energy_at_25_C_kJ_per_mol": {"ωB97M-V": 48.5, "PBE0-D3(BJ)": 51.6, "r²SCAN-D4": 49.1, "LC-ωPBE-D3(BJ)": 53.4, "CCSD(T)": 53.3, "ωB97M-V in C-PCM": 50.3}, "energy_without_thermal_terms_by_ωB97M-V_kJ_per_mol": -21.6, "centre": "Si2", "centre's_charge": 1.51, "centre's_neighbours": [{"atoms": "Si2–Si5", "group": "SiH₃, which leaves", "length_ang": 2.335, "bond_order": 0.9, "charge": 0.3}, {"atoms": "Si2–O1", "group": "OH", "length_ang": 1.686, "bond_order": 0.67, "charge": -0.88, "hydrogen_bonds_accepted": 1, "angle_from_the_leaving_atom": 118}, {"atoms": "Si2–O3", "group": "OH", "length_ang": 1.696, "bond_order": 0.68, "charge": -0.94, "hydrogen_bonds_accepted": 0, "angle_from_the_leaving_atom": 98}, {"atoms": "Si2–O4", "group": "OH", "length_ang": 1.647, "bond_order": 0.76, "charge": -0.93, "hydrogen_bonds_accepted": 0, "angle_from_the_leaving_atom": 120}, {"atoms": "Si2–N6", "group": "NH₃", "length_ang": 2.454, "bond_order": 0.2, "charge": -0.81, "hydrogen_bonds_accepted": 0, "angle_from_the_leaving_atom": 79}]}, {"point": "intermediate 1", "what": "an adduct", "molecules": "Si₂H₉NO₃ + 3 H₂O", "free_energy_at_25_C_kJ_per_mol": {"ωB97M-V": 46.3, "PBE0-D3(BJ)": 45.5, "r²SCAN-D4": 42.9, "LC-ωPBE-D3(BJ)": 47.2, "CCSD(T)": 49.3, "ωB97M-V in C-PCM": 47.1}, "energy_without_thermal_terms_by_ωB97M-V_kJ_per_mol": -27.8, "centre": "Si2", "centre's_charge": 1.51, "centre's_neighbours": [{"atoms": "Si2–Si5", "group": "SiH₃, which leaves", "length_ang": 2.359, "bond_order": 0.86, "charge": 0.25}, {"atoms": "Si2–O1", "group": "OH", "length_ang": 1.766, "bond_order": 0.56, "charge": -0.9, "hydrogen_bonds_accepted": 1, "angle_from_the_leaving_atom": 93}, {"atoms": "Si2–O3", "group": "OH", "length_ang": 1.682, "bond_order": 0.7, "charge": -0.92, "hydrogen_bonds_accepted": 0, "angle_from_the_leaving_atom": 120}, {"atoms": "Si2–O4", "group": "OH", "length_ang": 1.668, "bond_order": 0.73, "charge": -0.94, "hydrogen_bonds_accepted": 0, "angle_from_the_leaving_atom": 119}, {"atoms": "Si2–N6", "group": "NH₃", "length_ang": 2.052, "bond_order": 0.38, "charge": -0.77, "hydrogen_bonds_accepted": 0, "angle_from_the_leaving_atom": 91}]}, {"point": "saddle 2", "what": "Between the two ends of its descents, Si2–Si5 breaks.", "unstable_mode_per_cm": "100i", "that_mode_mostly_changes": ["Si2–Si5"], "free_energy_at_25_C_kJ_per_mol": {"ωB97M-V": 95.0, "PBE0-D3(BJ)": 96.9, "r²SCAN-D4": 96.5, "LC-ωPBE-D3(BJ)": 112.9, "CCSD(T)": 107.5, "ωB97M-V in C-PCM": 96.7}, "energy_without_thermal_terms_by_ωB97M-V_kJ_per_mol": 29.7, "centre": "Si2", "centre's_charge": 1.86, "centre's_neighbours": [{"atoms": "Si2–Si5", "group": "SiH₃, which leaves", "length_ang": 3.272, "bond_order": 0.2, "charge": -0.26}, {"atoms": "Si2–O1", "group": "OH", "length_ang": 1.62, "bond_order": 0.79, "charge": -0.93, "hydrogen_bonds_accepted": 0, "angle_from_the_leaving_atom": 81}, {"atoms": "Si2–O3", "group": "OH", "length_ang": 1.632, "bond_order": 0.78, "charge": -0.9, "hydrogen_bonds_accepted": 0, "angle_from_the_leaving_atom": 83}, {"atoms": "Si2–O4", "group": "OH", "length_ang": 1.636, "bond_order": 0.77, "charge": -0.9, "hydrogen_bonds_accepted": 0, "angle_from_the_leaving_atom": 81}, {"atoms": "Si2–N6", "group": "NH₃", "length_ang": 1.845, "bond_order": 0.53, "charge": -0.79, "hydrogen_bonds_accepted": 0, "angle_from_the_leaving_atom": 177}]}, {"point": "intermediate 2", "what": "an intermediate with the bond broken and a new group on the centre", "molecules": "SiH₆NO₃⁺ + SiH₃⁻ + 3 H₂O", "free_energy_at_25_C_kJ_per_mol": {"ωB97M-V": 76.2, "PBE0-D3(BJ)": 74.3, "r²SCAN-D4": 70.9, "LC-ωPBE-D3(BJ)": 92.1, "CCSD(T)": 85.3, "ωB97M-V in C-PCM": 79.5}, "energy_without_thermal_terms_by_ωB97M-V_kJ_per_mol": 18.2, "centre": "Si2", "centre's_charge": 1.93, "centre's_neighbours": [{"atoms": "Si2–Si5", "group": "SiH₃, which leaves", "length_ang": 4.109, "bond_order": 0, "charge": -0.24}, {"atoms": "Si2–O1", "group": "OH", "length_ang": 1.616, "bond_order": 0.81, "charge": -0.93, "hydrogen_bonds_accepted": 0, "angle_from_the_leaving_atom": 148}, {"atoms": "Si2–O3", "group": "OH", "length_ang": 1.603, "bond_order": 0.85, "charge": -0.95, "hydrogen_bonds_accepted": 0, "angle_from_the_leaving_atom": 45}, {"atoms": "Si2–O4", "group": "OH", "length_ang": 1.62, "bond_order": 0.79, "charge": -0.93, "hydrogen_bonds_accepted": 0, "angle_from_the_leaving_atom": 97}, {"atoms": "Si2–N6", "group": "NH₃", "length_ang": 1.837, "bond_order": 0.52, "charge": -0.81, "hydrogen_bonds_accepted": 0, "angle_from_the_leaving_atom": 71}]}, {"point": "saddle 3", "what": "Between the two ends of its descents, H10 moves from O1 to Si5.", "unstable_mode_per_cm": "927i", "that_mode_mostly_changes": ["Si5–H10", "O1–H10"], "free_energy_at_25_C_kJ_per_mol": {"ωB97M-V": 78.1, "PBE0-D3(BJ)": 74.0, "r²SCAN-D4": 67.2, "LC-ωPBE-D3(BJ)": 90.9, "CCSD(T)": 87.7, "ωB97M-V in C-PCM": 83.7}, "energy_without_thermal_terms_by_ωB97M-V_kJ_per_mol": 29.3, "centre": "Si2", "centre's_charge": 1.91, "centre's_neighbours": [{"atoms": "Si2–Si5", "group": "SiH₃, which leaves", "length_ang": 4.188, "bond_order": 0, "charge": -0.06}, {"atoms": "Si2–O1", "group": "OH", "length_ang": 1.593, "bond_order": 0.9, "charge": -1.0, "hydrogen_bonds_accepted": 0, "angle_from_the_leaving_atom": 37}, {"atoms": "Si2–O3", "group": "OH", "length_ang": 1.62, "bond_order": 0.79, "charge": -0.94, "hydrogen_bonds_accepted": 0, "angle_from_the_leaving_atom": 93}, {"atoms": "Si2–O4", "group": "OH", "length_ang": 1.62, "bond_order": 0.8, "charge": -0.93, "hydrogen_bonds_accepted": 0, "angle_from_the_leaving_atom": 152}, {"atoms": "Si2–N6", "group": "NH₃", "length_ang": 1.852, "bond_order": 0.5, "charge": -0.81, "hydrogen_bonds_accepted": 0, "angle_from_the_leaving_atom": 88}], "other_changing_bonds": [{"atoms": "O1–H10", "length_ang": 1.171, "bond_order": 0.45}, {"atoms": "Si5–H10", "length_ang": 1.907, "bond_order": 0.47}]}, {"point": "the products' complex", "molecules": "SiH₇NO₄ + SiH₄ + 2 H₂O", "free_energy_at_25_C_kJ_per_mol": {"ωB97M-V": -68.7, "PBE0-D3(BJ)": -45.7, "r²SCAN-D4": -62.4, "LC-ωPBE-D3(BJ)": -56.6, "CCSD(T)": -62.9, "ωB97M-V in C-PCM": -67.0}, "energy_without_thermal_terms_by_ωB97M-V_kJ_per_mol": -140.4, "centre": "Si2", "centre's_charge": 1.86, "centre's_neighbours": [{"atoms": "Si2–Si5", "group": "SiH₄, which leaves", "length_ang": 4.141, "bond_order": 0, "charge": 0.57}, {"atoms": "Si2–O1", "group": "OH", "length_ang": 1.682, "bond_order": 0.69, "charge": -0.93, "hydrogen_bonds_accepted": 0}, {"atoms": "Si2–O3", "group": "OH", "length_ang": 1.682, "bond_order": 0.69, "charge": -0.93, "hydrogen_bonds_accepted": 0}, {"atoms": "Si2–O4", "group": "OH", "length_ang": 1.753, "bond_order": 0.59, "charge": -0.9, "hydrogen_bonds_accepted": 1}, {"atoms": "Si2–N6", "group": "NH₃", "length_ang": 1.988, "bond_order": 0.4, "charge": -0.76, "hydrogen_bonds_accepted": 0}, {"atoms": "Si2–O7", "group": "OH", "length_ang": 1.659, "bond_order": 0.72, "charge": -0.93, "hydrogen_bonds_accepted": 0}]}], "barrier": {"at_25_C_kJ_per_mol": {"ωB97M-V": 95.0, "PBE0-D3(BJ)": 96.9, "r²SCAN-D4": 96.5, "LC-ωPBE-D3(BJ)": 112.9, "CCSD(T)": 107.5, "ωB97M-V in C-PCM": 96.7}, "range_over_the_methods_kJ_per_mol": 17.9, "that_range_as_percent_of_ωB97M-V's_barrier": 19, "by_ωB97M-V_it_runs": "from the separate reactants to saddle 2", "its_parts_by_ωB97M-V_kJ_per_mol": {"energy_in_a_vacuum": 47.2, "the_continuum": -17.5, "zero_point_energy": 10.0, "thermal_enthalpy": -2.8, "minus_T_times_entropy": 58.1}, "the_same_rise_by_the_structures'_B3LYP-D4_kJ_per_mol": 106.5}, "rates": [{"celsius": 25, "barrier_by_ωB97M-V_kJ_per_mol": 95.0, "log10_of_the_rate_per_second_with_1_mol_per_L_of_etchant": {"ωB97M-V": -3.8, "PBE0-D3(BJ)": -4.2, "r²SCAN-D4": -4.1, "LC-ωPBE-D3(BJ)": -7.0, "CCSD(T)": -6.0, "ωB97M-V in C-PCM": -4.2}, "log10_of_the_dilute_rate_constant_from_the_separate_reactants_by_ωB97M-V_L_per_mol_s": -3.8}, {"celsius": 80, "barrier_by_ωB97M-V_kJ_per_mol": 105.9, "log10_of_the_rate_per_second_with_1_mol_per_L_of_etchant": {"ωB97M-V": -2.8, "PBE0-D3(BJ)": -3.1, "r²SCAN-D4": -3.0, "LC-ωPBE-D3(BJ)": -5.4, "CCSD(T)": -4.6, "ωB97M-V in C-PCM": -3.0}}], "another_path": {"mechanism": "associative: the centre takes a new group, and the bond breaks afterwards", "points": ["the reactants' complex", "saddle 1", "intermediate 1", {"point": "saddle 4", "what": "Between the two ends of its descents, Si2–Si5 breaks and H10 moves from O1 to Si5.", "unstable_mode_per_cm": "127i", "that_mode_mostly_changes": ["Si2–Si5", "Si5–H10"], "free_energy_at_25_C_kJ_per_mol": {"ωB97M-V": 95.4, "PBE0-D3(BJ)": 97.4, "r²SCAN-D4": 96.6, "LC-ωPBE-D3(BJ)": 113.7, "CCSD(T)": 108.2, "ωB97M-V in C-PCM": 97.5}, "energy_without_thermal_terms_by_ωB97M-V_kJ_per_mol": 27.2, "centre": "Si2", "centre's_charge": 1.86, "centre's_neighbours": [{"atoms": "Si2–Si5", "group": "SiH₃, which leaves", "length_ang": 3.307, "bond_order": 0.18, "charge": -0.27}, {"atoms": "Si2–O1", "group": "OH", "length_ang": 1.643, "bond_order": 0.75, "charge": -0.89, "hydrogen_bonds_accepted": 1, "angle_from_the_leaving_atom": 78}, {"atoms": "Si2–O3", "group": "OH", "length_ang": 1.617, "bond_order": 0.8, "charge": -0.92, "hydrogen_bonds_accepted": 0, "angle_from_the_leaving_atom": 82}, {"atoms": "Si2–O4", "group": "OH", "length_ang": 1.631, "bond_order": 0.78, "charge": -0.9, "hydrogen_bonds_accepted": 0, "angle_from_the_leaving_atom": 84}, {"atoms": "Si2–N6", "group": "NH₃", "length_ang": 1.838, "bond_order": 0.54, "charge": -0.79, "hydrogen_bonds_accepted": 0, "angle_from_the_leaving_atom": 176}], "other_changing_bonds": [{"atoms": "Si5–H10", "length_ang": 2.652, "bond_order": 0.06}]}, "the products' complex"], "barrier_at_25_C_kJ_per_mol": {"ωB97M-V": 95.4, "PBE0-D3(BJ)": 97.4, "r²SCAN-D4": 96.6, "LC-ωPBE-D3(BJ)": 113.7, "CCSD(T)": 108.2, "ωB97M-V in C-PCM": 97.5}}, "net_reaction": {"about": "That bond's reaction with the neutral reagent, between separate molecules in the continuum with no explicit water, each at 1 mol/L but for water, which is pure. Against eight measured equilibria, ωB97M-V's net reactions are 28 kJ/mol (109%) too favourable for the four in which HF replaces a borate's OH, and 6 (47%) off on average for the rest.", "smiles": "N + O[Si](O)(O)[SiH3] >> N[Si](O)(O)O + [SiH4]", "free_energy_at_25_C_kJ_per_mol": {"ωB97M-V": -85.2, "PBE0-D3(BJ)": -67.7, "r²SCAN-D4": -77.2, "LC-ωPBE-D3(BJ)": -74.8, "CCSD(T)": -80.9, "ωB97M-V in C-PCM": -83.6}, "energy_without_thermal_terms_by_ωB97M-V_kJ_per_mol": -79.1}, "starts_in_the_search": 9021, "series": ["Si–SiH₃, with OH or SiH₃ on the centre, in which what changes is the number of SiH₃ groups on the centre", "Si–SiH₃, with H or OH on the centre, in which what changes is the number of OH groups on the centre", "Si–SiH₃, with OH or F on the centre, in which what changes is the number of F groups on the centre", "M(OH)₃–M′H₃, in which what changes is the elements M and M′", "Si(OH)₃ bound to a larger piece of Si or SiGe, in which what changes is the group that leaves", "Si(OH)₃ bound to a substituted Si, in which what changes is the group that leaves", "Si(OH)₃ bound to a dopant, in which what changes is the group that leaves", "Si(OH)₃–SiH₃ with each etchant"], "structures_ang": {"the separate cluster": ["O -1.732 -1.015 0.006", "Si -0.203 -0.495 -0.323", "O 0.936 -1.598 0.124", "O -0.298 -0.325 -1.960", "Si 0.374 1.481 0.791", "H -1.951 -1.254 0.920", "H 0.886 -2.505 -0.220", "H 0.492 -0.037 -2.441", "H 0.319 1.281 2.263", "H -0.574 2.564 0.421", "H 1.750 1.904 0.418"], "the reactants' complex": ["O -0.363 -1.593 0.692", "Si -0.845 -0.754 -0.642", "O -0.490 0.845 -0.437", "O -0.091 -1.254 -2.013", "Si -3.137 -1.149 -0.909", "N -1.344 1.959 1.813", "O 2.553 -0.659 -2.219", "O 1.950 -0.705 1.828", "O 2.219 1.172 -0.189", "H 0.485 -1.319 1.133", "H -0.832 1.289 0.432", "H 0.882 -1.077 -2.117", "H -3.652 -0.475 -2.131", "H -3.887 -0.616 0.260", "H -3.433 -2.602 -1.024", "H -0.595 2.005 2.509", "H -2.103 1.418 2.233", "H -1.694 2.913 1.692", "H 3.118 -1.383 -1.907", "H 2.602 0.028 -1.513", "H 2.669 -1.354 1.786", "H 2.201 -0.002 1.185", "H 2.548 2.083 -0.147", "H 1.239 1.230 -0.313"], "saddle 1": ["O 0.852 -1.117 1.210", "Si -0.576 -1.478 0.390", "O -0.503 -3.172 0.357", "O -0.517 -1.169 -1.227", "Si -2.582 -1.249 1.562", "N -0.712 0.962 0.620", "O 1.908 2.348 -1.531", "O -0.415 1.257 -2.453", "O 2.769 0.695 0.465", "H 1.318 -1.908 1.525", "H 0.166 -3.563 -0.225", "H -0.497 -0.252 -1.596", "H -3.242 -2.548 1.873", "H -2.362 -0.541 2.854", "H -3.549 -0.435 0.775", "H -0.754 1.251 1.599", "H 0.146 1.365 0.237", "H -1.491 1.415 0.138", "H 2.245 1.750 -0.816", "H 2.617 2.381 -2.190", "H -0.323 1.088 -3.403", "H 0.444 1.670 -2.179", "H 2.073 0.053 0.747", "H 2.984 1.198 1.265"], "intermediate 1": ["O 0.072 -0.972 -0.611", "Si -0.873 -0.268 0.705", "O 0.041 -1.075 1.864", "O -0.566 1.335 0.362", "Si -2.877 -1.233 -0.078", "N -1.849 0.483 2.347", "O 2.739 -1.276 -0.461", "O 0.854 1.954 -1.904", "O 3.441 1.129 -1.526", "H -0.137 -0.642 -1.497", "H 0.729 -1.647 1.495", "H -0.041 1.520 -0.454", "H -2.827 -2.719 0.044", "H -3.066 -0.935 -1.528", "H -4.118 -0.789 0.621", "H -1.203 1.007 2.944", "H -2.266 -0.247 2.933", "H -2.601 1.128 2.089", "H 2.981 -2.044 -1.002", "H 1.749 -1.203 -0.537", "H 1.808 1.719 -1.776", "H 0.849 2.909 -2.072", "H 3.897 1.629 -0.832", "H 3.264 0.237 -1.128"], "saddle 2": ["O -0.443 0.503 -1.300", "Si -0.409 -1.064 -0.894", "O -1.561 -1.967 -1.617", "O 0.183 -1.482 0.573", "Si -2.924 -0.100 0.965", "N 1.040 -1.675 -1.859", "O 3.120 0.039 -0.957", "O 1.354 1.928 0.065", "O 0.234 1.452 2.480", "H 0.191 1.118 -0.837", "H -2.433 -1.878 -1.192", "H -0.451 -1.320 1.294", "H -4.004 -0.594 1.919", "H -2.380 1.003 1.881", "H -3.801 0.810 0.115", "H 0.919 -1.551 -2.871", "H 1.241 -2.671 -1.704", "H 1.895 -1.135 -1.582", "H 2.597 0.753 -0.525", "H 3.661 -0.341 -0.249", "H 1.460 2.877 -0.102", "H 0.998 1.843 0.988", "H -0.709 1.274 2.287", "H 0.221 2.179 3.123"], "intermediate 2": ["O 0.431 0.855 -1.834", "Si 0.242 -0.472 -0.931", "O 0.886 -1.753 -1.649", "O -1.267 -0.723 -0.397", "Si 1.832 -4.025 0.385", "N 1.231 -0.175 0.588", "O -1.364 2.879 -1.679", "O -2.370 1.557 0.507", "O -0.154 1.700 2.153", "H -0.216 1.606 -1.792", "H 1.189 -2.552 -1.032", "H -1.779 0.049 -0.036", "H 3.162 -4.743 0.195", "H 0.974 -5.240 0.707", "H 2.058 -3.549 1.817", "H 1.323 -1.029 1.156", "H -1.907 2.984 -2.477", "H 2.188 0.138 0.381", "H -0.969 3.753 -1.523", "H -1.003 1.755 1.656", "H -3.305 1.679 0.734", "H -2.184 2.148 -0.260", "H 0.213 2.597 2.130", "H 0.788 0.558 1.203"], "saddle 3": ["O 0.913 -1.097 0.518", "Si -0.626 -1.203 0.121", "O -1.036 -1.177 -1.446", "O -1.422 -2.448 0.785", "Si 2.832 1.068 -0.533", "N -1.427 0.318 0.811", "O -0.448 0.995 -2.872", "O -0.399 2.585 -0.616", "O -0.585 -3.446 3.129", "H 1.633 -0.273 0.100", "H -0.805 -0.389 -2.017", "H -1.104 -2.829 1.647", "H 4.194 1.226 0.108", "H 3.220 1.075 -1.997", "H 2.344 2.506 -0.405", "H -1.254 0.422 1.819", "H -2.448 0.316 0.688", "H -1.072 1.189 0.354", "H -1.158 1.234 -3.488", "H -0.476 1.680 -2.163", "H -0.795 3.469 -0.558", "H 0.553 2.711 -0.440", "H 0.367 -3.634 3.117", "H -1.000 -4.299 3.339"], "the products' complex": ["O 0.289 -2.009 -1.960", "Si 0.037 -0.546 -1.168", "O -0.772 0.660 -2.017", "O -1.365 -1.075 -0.257", "Si 0.586 3.056 0.800", "N 1.628 0.073 -2.186", "O 0.928 -0.191 0.186", "O -1.286 -2.698 1.886", "O 0.060 -0.496 2.809", "H -0.319 -2.710 -1.685", "H -1.690 0.792 -1.740", "H -2.138 -1.305 -0.792", "H 1.240 2.902 -0.521", "H 0.437 4.506 1.093", "H 1.423 2.442 1.858", "H 2.463 -0.474 -1.958", "H 1.846 1.050 -1.976", "H 0.515 -0.295 1.072", "H -0.758 2.433 0.786", "H 1.494 0.006 -3.199", "H -0.485 -1.305 2.657", "H -2.197 -2.844 2.182", "H -1.364 -2.158 1.053", "H -0.573 0.187 3.078"], "saddle 4": ["O 1.079 0.405 1.024", "Si 0.875 0.755 -0.568", "O -0.410 0.135 -1.331", "O 2.188 1.031 -1.495", "Si 1.901 -2.387 -0.688", "N 0.337 2.500 -0.367", "O -1.693 -1.898 -0.139", "O -1.579 -0.112 2.070", "O -2.144 2.354 0.969", "H 1.503 -0.475 1.106", "H -0.921 -0.622 -0.938", "H 2.715 0.243 -1.710", "H 2.023 -2.729 -2.167", "H 0.719 -3.312 -0.382", "H 2.999 -3.308 -0.173", "H -0.573 2.549 0.157", "H 1.018 3.076 0.145", "H 0.182 2.966 -1.270", "H -2.470 -2.291 -0.569", "H -1.017 -2.602 -0.123", "H -1.774 -0.789 1.389", "H -0.621 0.042 1.957", "H -2.288 2.992 1.685", "H -2.047 1.477 1.417"]}, "run_times": ["search by a learned potential (OrbMol-v2) plus a model of solvation (24 atoms): 664 s on 32 vCPUs (Intel Xeon).", "convergence of saddles, with the descents to their ends, by B3LYP-D4 in C-PCM water, in PySCF, 4 runs (24 atoms): 404 to 1,278 s each on 8 vCPUs (AMD EPYC).", "relaxation of the lowest candidates by B3LYP-D4 in C-PCM water, in PySCF, 4 runs (24 atoms): 276 to 649 s each on 8 vCPUs (AMD EPYC).", "vibrations by B3LYP-D4 in C-PCM water, in PySCF, 8 runs (24 atoms): 448 to 657 s each on 16 vCPUs (AMD EPYC, Intel Xeon).", "search by a learned potential (OrbMol-v2) plus a model of solvation, 2 runs (11 to 13 atoms): 36 to 248 s each on 16 vCPUs (AMD EPYC).", "relaxation of the lowest candidates by B3LYP-D4 in C-PCM water, in PySCF, 5 runs (4 to 13 atoms): 15 to 100 s each on 4 vCPUs (AMD EPYC, Intel Xeon).", "vibrations by B3LYP-D4 in C-PCM water, in PySCF, 5 runs (4 to 13 atoms): 12 to 175 s each on 4 vCPUs (AMD EPYC).", "search by a learned potential (OrbMol-v2) plus a model of solvation, 3 runs (4 to 10 atoms): 14 to 237 s each on 4 vCPUs (AMD EPYC).", "def2-TZVPD single points in PySCF, in four functionals in SMD water, and in ωB97M-V also in C-PCM and a vacuum, 13 runs (4 to 24 atoms): 14 to 781 s each on 4 vCPUs (AMD EPYC, Intel Xeon)."]}